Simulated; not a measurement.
{"formula": "Pb2AuI7", "space_group": "P-1", "property": "Bader charges", "method": {"name": "r²SCAN+rVV10, with Bader's analysis of the density", "program": "our DFT code", "known_error": "In our tests on over 100 crystals, our DFT code's and VASP's mean charges of an element differed by 0.01 e in the median, and by about 0.3 e at most, in perchlorates, where our DFT code's match a calculation with all the electrons."}, "notes": ["Sites are numbered by element in the order of the structure's list, and are given only where an element's atoms differ by 0.05 e or more.", "A Bader charge is not an oxidation state: in a salt it's usually smaller, and in an alloy it also counts how the atoms share the space.", "Our own script averages the atoms' charges, and gives any maximum of the density on a bond between two like atoms of a non-metal or metalloid to those atoms.", "The values leave out spin–orbit coupling.", "The remaining notes are on the crystal's structure and ground state.", "With spin–orbit coupling a gap in r²SCAN+rVV10 is usually too narrow, so it needn't be nearer the real one than the gap without."], "caution": "The crystal's structure or ground state is in some doubt; see the notes after the results.", "values": {"mean_charges_e": {"Pb": 1.03, "Au": 0.15, "I": -0.32}, "charges_of_unlike_sites_e": {"I1": -0.53, "I2": -0.19, "I3": -0.18, "I4": -0.48}, "mean_basin_volumes_Å3": {"Pb": 26.0, "Au": 23.3, "I": 43.5}}, "structure": {"cell": {"a": 4.53, "b": 7.454, "c": 12.251, "alpha": 76.01, "beta": 84.22, "gamma": 73.19}, "sites": [["Pb", "2i", 0.3413, 0.2267, 0.6415], ["Au", "1a", 0, 0, 0], ["I", "1b", 0, 0, 0.5], ["I", "2i", 0.0197, 0.8997, 0.8045], ["I", "2i", 0.2367, 0.2904, 0.9049], ["I", "2i", 0.3007, 0.4634, 0.3629]], "relaxed_in": "r²SCAN+rVV10", "starting_structure": "a calculated one from the Open Quantum Materials Database"}, "ground_state": {"method": "r²SCAN+rVV10", "program": "our DFT code", "energy_above_hull_meV_per_atom": 0, "magnetic_order": "none"}, "notes_on_the_results": {"notes": ["The remaining notes are on the crystal's structure and ground state.", "In our tests on compounds of Rh, Ir, Pd, Pt or Au with oxygen or a halogen, so narrow a gap in r²SCAN+rVV10 was typically 45 to 65% narrower than HSE06's, which may itself be too wide."]}, "run_times": {"this_property": ["Our DFT code, r²SCAN+rVV10 single point with Bader charges (10 atoms, 120 k-points): 20 s on 16 vCPUs (AMD EPYC)."]}}